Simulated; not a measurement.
{"formula": "SrNi2Si2", "space_group": "Cmcm", "property": "relaxed structure and formation energy", "method": {"name": "r²SCAN", "program": "dft", "known_error": "On alloys and other crystals with few anions or none in our tests, it missed measured formation enthalpies by 0.05 eV per atom and volumes by 1.5% on average. Its competing phases and elements may have used one too. Put on one zero, their energies agreed within 0.13 meV per atom in nine of ten, but about one magnetic run in fifty ended in another state."}, "notes": ["A learned potential took the relaxation's first steps, and DFT finished it. No distortion of lower symmetry was looked for, except any that an order of spins or orbitals brings, so the crystal may be unstable against one.", "The hull is built from a list of measured and predicted phases of these elements, in the same method. Most of those were relaxed by a learned potential and then loosely by DFT, which in a few left the potential's cell as it was.", "In our tests the cohesive energies of 22 transition metals missed by 0.4 eV per atom on average, and a compound carries its elements' errors in proportion.", "The states at the Fermi level are averaged over about 0.1 eV.", "The formation energy is relative to fcc Sr (ferromagnetic in r²SCAN, unlike the real metal; the moments lower that metal by about 8 meV per Sr atom), ferromagnetic fcc Ni and diamond Si."], "structure": {"cell": {"a": 6.401, "b": 5.305, "c": 10.607}, "sites": [["Sr", "4c", 0, 0.2061, 0.25], ["Ni", "8e", 0.2052, 0, 0], ["Si", "8f", 0, 0.31, 0.573]], "relaxed_in": "r²SCAN", "before_relaxation": {"source": "a calculated one from the Open Quantum Materials Database", "space_group": "Cmcm", "cell": {"a": 6.432, "b": 5.365, "c": 10.516}, "sites": [["Sr", "4c", 0, 0.208, 0.25], ["Ni", "8e", 0.2048, 0, 0], ["Si", "8f", 0, 0.3098, 0.5752]]}}, "values": {"formation_energy_eV_per_atom": -0.587, "energy_above_hull_meV_per_atom": 0, "cohesive_energy_eV_per_atom": 4.67, "band_gap_eV": 0.0, "states_at_fermi_level_per_eV_per_atom": 0.35, "unenhanced_sommerfeld_coefficient_mJ_per_K2_per_mol_of_atoms": 0.82, "density_g_per_cm3": 4.82, "volume_Å3_per_atom": 18.01, "magnetic_order": "none", "dimensions_of_bonding": 3, "is_polar": false, "nearest_neighbours_Å": {"Ni–Si": 2.24, "Sr–Ni": 3.15}, "neighbours": {"Sr": "8 Ni (4 at 3.15 and 4 at 3.61 Å) and 10 Si at 3.18 to 3.71 Å", "Ni": "4 Si (2 at 2.24 and 2 at 2.27 Å), 3 Ni (1 at 2.63 and 2 at 2.71 Å) and 4 Sr (2 at 3.15 and 2 at 3.61 Å)", "Si": "4 Ni (2 at 2.24 and 2 at 2.27 Å), 1 Si at 2.54 Å and 5 Sr at 3.18 to 3.71 Å [3 more Si at 3.61 to 3.64 Å]"}, "lowest_mixture_of_other_formulas": [{"formula": "SrNi5Si3", "space_group": "Cmcm", "share_of_atoms": 0.6, "formation_energy_eV_per_atom": -0.587, "structure_is_from": "Alexandria"}, {"formula": "SrNiSi2", "space_group": "R-3m", "share_of_atoms": 0.267, "formation_energy_eV_per_atom": -0.574, "structure_is_from": "Alexandria"}, {"formula": "SrSi", "space_group": "Cmcm", "share_of_atoms": 0.133, "formation_energy_eV_per_atom": -0.547, "structure_is_from": "the Materials Project"}], "energy_above_that_mixture_meV_per_atom": -9}, "notes_on_the_results": {"notes": ["Another structure of this formula, one built by analogy with a form of SrCo₂Si₂, in space group I4/mmm, lies 26 meV per atom above the crystal.", "The relaxed crystal is itself among the listed phases, one built by analogy with a form of BaNi₂Si₂.", "No lower state came from starting with parallel spins."]}, "run_times": {"relaxation_and_ground_state": ["The learned potential PET-OMat, first guess at the structure, which DFT may not use (10 atoms): 10 s on 4 vCPUs (Intel Xeon).", "r²SCAN single point, 5 runs (10 atoms): from 11 s (216 k-points, light settings) to 20 s (512 k-points) on 4 vCPUs (AMD EPYC), summing to 81 s.", "r²SCAN relaxation (10 atoms, 216 k-points, 6 steps): 9 s on 16 vCPUs (AMD EPYC).", "r²SCAN single point with band energies (10 atoms, 256 k-points, bands at 235 k-points): 9 s on 16 vCPUs (AMD EPYC).", "Together these used 11 vCPU-minutes."]}}